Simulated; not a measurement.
{"formula": "CaY2Au3", "space_group": "P4/mmm", "property": "relaxed structure and formation energy", "method": {"name": "r²SCAN", "program": "our DFT code", "known_error": "On alloys and other crystals with few anions or none in our tests, it missed measured formation enthalpies by 0.05 eV per atom and volumes by 1.5% on average. Its competing phases and elements may have used any of our builds. Put on one zero, their energies agreed within 0.13 meV per atom in nine of ten, but about one magnetic run in fifty ended in another state."}, "notes": ["A learned potential took the relaxation's first steps, and DFT finished it. No distortion of lower symmetry was looked for, except any that an order of spins or orbitals brings, so the crystal may be unstable against one.", "The values with spin–orbit coupling rest on a further run, with no atom moved. All the others leave it out. In our tests on six compounds, our DFT code and VASP differed by 0.01 eV per atom on average in the coupling's effect on the formation energy.", "The hull is built from a list of measured and predicted phases of these elements, in the same method. Most of those were relaxed by a learned potential and then loosely by DFT, which in a few left the potential's cell as it was.", "In our tests the cohesive energies of 22 transition metals missed by 0.4 eV per atom on average, and a compound carries its elements' errors in proportion.", "The states at the Fermi level are averaged over about 0.1 eV.", "A label such as Au1 counts that element's sites, in the structure's order.", "The formation energy is relative to fcc Ca, hcp Y (ferromagnetic in r²SCAN, unlike the real metal; the moments lower that metal by about 40 meV per Y atom) and fcc Au.", "Our list of phases has no other structure of this formula, so none was compared."], "structure": {"cell": {"a": 3.583, "c": 10.879}, "sites": [["Ca", "1a", 0, 0, 0], ["Y", "2g", 0, 0, 0.3329], ["Au", "1d", 0.5, 0.5, 0.5], ["Au", "2h", 0.5, 0.5, 0.1815]], "relaxed_in": "r²SCAN", "before_relaxation": {"source": "a calculated one from the Alexandria database", "space_group": "P4/mmm", "cell": {"a": 3.607, "c": 10.98}, "sites": [["Ca", "1a", 0, 0, 0], ["Y", "2g", 0, 0, 0.3334], ["Au", "1d", 0.5, 0.5, 0.5], ["Au", "2h", 0.5, 0.5, 0.1811]]}}, "values": {"formation_energy_eV_per_atom": -0.89, "energy_above_hull_meV_per_atom": 33, "cohesive_energy_eV_per_atom": 4.32, "band_gap_eV": 0.0, "states_at_fermi_level_per_eV_per_atom": 0.59, "unenhanced_sommerfeld_coefficient_mJ_per_K2_per_mol_of_atoms": 1.38, "density_g_per_cm3": 9.62, "volume_Å3_per_atom": 23.28, "magnetic_order": "none", "formation_energy_with_spin_orbit_eV_per_atom": -0.915, "band_gap_with_spin_orbit_eV": 0.0, "states_at_fermi_level_with_spin_orbit_per_eV_per_atom": 0.5, "dimensions_of_bonding": 3, "is_polar": false, "nearest_neighbours_Å": {"Y–Au": 3.02, "Ca–Au": 3.21}, "neighbours": {"Ca": "8 Au at 3.21 Å, 4 Ca at 3.58 Å and 2 Y at 3.62 Å", "Y": "8 Au (4 at 3.02 and 4 at 3.12 Å), 5 Y (4 at 3.58 and 1 at 3.64 Å) and 1 Ca at 3.62 Å", "Au1": "8 Y at 3.12 Å and 6 Au (2 at 3.47 and 4 at 3.58 Å)", "Au2": "4 Y at 3.02 Å, 4 Ca at 3.21 Å and 5 Au (1 at 3.47 and 4 at 3.58 Å)"}, "lowest_mixture_of_other_formulas": [{"formula": "YAu", "space_group": "Cmcm", "share_of_atoms": 0.667, "formation_energy_eV_per_atom": -0.957, "structure_is_from": "the Materials Project"}, {"formula": "CaAu", "space_group": "P2_1/m", "share_of_atoms": 0.333, "formation_energy_eV_per_atom": -0.853, "structure_is_by_analogy": true}], "energy_above_that_mixture_meV_per_atom": 33}, "notes_on_the_results": {"notes": ["The relaxed crystal is itself among the listed phases, one from Alexandria.", "No lower state came from starting with parallel or opposed spins."]}, "run_times": {"relaxation_and_ground_state": ["The learned potential PET-MAD, first guess at the structure, which DFT may not use (6 atoms): 14 s on 4 vCPUs (AMD EPYC).", "Our DFT code, r²SCAN single point, 11 runs: from 7 s (6 atoms, 256 k-points, light settings) to 38 s (12 atoms, 128 k-points, spin-polarised, light settings) on 4 vCPUs (AMD EPYC), summing to 3.5 min.", "Our DFT code, r²SCAN relaxation (6 atoms, 256 k-points, 4 steps): 13 s on 4 vCPUs (AMD EPYC).", "Our DFT code, r²SCAN relaxation (6 atoms, 588 k-points, 4 steps): 8 s on 16 vCPUs (AMD EPYC).", "Our DFT code, r²SCAN single point with band energies (6 atoms, 324 k-points, bands at 170 k-points): 13 s on 4 vCPUs (AMD EPYC).", "Our DFT code, r²SCAN single point with density of states (6 atoms, 128 k-points, 1,024-point k-mesh for the density of states): 14 s on 4 vCPUs (AMD EPYC).", "Our DFT code, r²SCAN+SOC single point with density of states (6 atoms, 128 k-points, 1,024-point k-mesh for the density of states): 11 s on 16 vCPUs (AMD EPYC).", "Together these used 23 vCPU-minutes."]}}